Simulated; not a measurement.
{"formula": "Y2NiIr3Si4", "space_group": "P-4m2", "property": "relaxed structure and formation energy", "method": {"name": "r²SCAN", "program": "dft", "known_error": "On magnetic metals in our tests, it missed measured formation enthalpies by 0.08 eV per atom and volumes by 2% on average. Its competing phases and elements may have used any of our builds. Put on one zero, their energies agreed within 0.13 meV per atom in nine of ten, but about one magnetic run in fifty ended in another state."}, "notes": ["A learned potential took the relaxation's first steps, and DFT finished it. No distortion of lower symmetry was looked for, except any that an order of spins or orbitals brings, so the crystal may be unstable against one.", "The values with spin–orbit coupling rest on a further run, with no atom moved and the spins started along c. All the others leave it out.", "The hull is built from a list of measured and predicted phases of these elements, in the same method. Most of those were relaxed by a learned potential and then loosely by DFT, which in a few left the potential's cell as it was.", "In our tests the cohesive energies of 22 transition metals missed by 0.4 eV per atom on average, and a compound carries its elements' errors in proportion.", "The states at the Fermi level are averaged over about 0.1 eV.", "A label such as Ir1 counts that element's sites, in the structure's order.", "The formation energy is relative to hcp Y (ferromagnetic in r²SCAN, unlike the real metal; the moments lower that metal by about 40 meV per Y atom), ferromagnetic fcc Ni, fcc Ir and diamond Si.", "Our list of phases has no other structure of this formula, so none was compared."], "caution": "Some of these results are doubtful; see the notes after them.", "values": {"formation_energy_eV_per_atom": -1.039, "energy_above_hull_meV_per_atom": 62, "cohesive_energy_eV_per_atom": 6.33, "band_gap_eV": 0.0, "states_at_fermi_level_per_eV_per_atom": 0.48, "unenhanced_sommerfeld_coefficient_mJ_per_K2_per_mol_of_atoms": 1.12, "density_g_per_cm3": 9.44, "volume_Å3_per_atom": 16.29, "magnetic_order": "ferromagnetic", "kind_of_order_is_decided_in_this_method": false, "net_moment_μB_per_formula_unit": 0.48, "formation_energy_with_spin_orbit_eV_per_atom": -1.034, "band_gap_with_spin_orbit_eV": 0.0, "states_at_fermi_level_with_spin_orbit_per_eV_per_atom": 0.49, "dimensions_of_bonding": 3, "is_polar": false, "nearest_neighbours_Å": {"Ir–Si": 2.37, "Ni–Si": 2.4, "Y–Ir": 3.1}, "neighbours": {"Y": "6 Ir (4 at 3.10 and 2 at 3.21 Å), 8 Si (4 at 3.12 and 4 at 3.19 Å) and 2 Ni at 3.21 Å [1 more Si at 3.75 Å]", "Ni": "4 Si at 2.40 Å, 4 Ir at 2.87 Å and 4 Y at 3.21 Å", "Ir1": "4 Si at 2.40 Å, 4 Ni at 2.87 Å and 4 Y at 3.21 Å", "Ir2": "5 Si (1 at 2.37 and 4 at 2.41 Å) and 4 Y at 3.10 Å", "Si1 and Si2": "4 Ir at 2.41 Å, 4 Si at 2.87 Å and 4 Y at 3.19 Å", "Si3": "3 Ir (1 at 2.37 and 2 at 2.40 Å), 2 Ni at 2.40 Å and 4 Y at 3.12 Å"}, "shortest_distances_of_other_pairs_Å": {"Ir–Ir": 3.86}, "lowest_mixture_of_other_formulas": [{"formula": "YIr2Si2", "space_group": "I4/mmm", "share_of_atoms": 0.667, "formation_energy_eV_per_atom": -1.175, "structure_is_from": "the Materials Project"}, {"formula": "Y2Ni3IrSi4", "space_group": "P-4m2", "share_of_atoms": 0.333, "formation_energy_eV_per_atom": -0.951, "structure_is_from": "Alexandria"}], "energy_above_that_mixture_meV_per_atom": 62}, "structure": {"cell": {"a": 4.061, "c": 9.877}, "sites": [["Y", "2g", 0, 0.5, 0.2513], ["Ni", "1a", 0, 0, 0], ["Ir", "1b", 0.5, 0.5, 0], ["Ir", "2g", 0, 0.5, 0.6309], ["Si", "1c", 0.5, 0.5, 0.5], ["Si", "1d", 0, 0, 0.5], ["Si", "2g", 0, 0.5, 0.8713]], "relaxed_in": "r²SCAN", "before_relaxation": {"source": "a calculated one from the Alexandria database", "space_group": "P-4m2", "cell": {"a": 4.088, "c": 9.928}, "sites": [["Y", "2g", 0, 0.5, 0.2522], ["Ni", "1a", 0, 0, 0], ["Ir", "1b", 0.5, 0.5, 0], ["Ir", "2g", 0, 0.5, 0.63], ["Si", "1c", 0.5, 0.5, 0.5], ["Si", "1d", 0, 0, 0.5], ["Si", "2g", 0, 0.5, 0.8707]]}}, "notes_on_the_results": {"notes": ["The magnetic order is undecided, since the lowest states are too close to rank with confidence. DFT often gives a metal weak moments that the real one lacks, so this one's may not be real."]}, "run_times": {"relaxation_and_ground_state": ["The learned potential PET-OMat, first guess at the structure, which DFT may not use (10 atoms): 12 s on 4 vCPUs (AMD EPYC).", "r²SCAN single point, 8 runs: from 10 s (10 atoms, 196 k-points, light settings) to 37 s (20 atoms, 98 k-points, spin-polarised, light settings) on 4 vCPUs (AMD EPYC), summing to 2.9 min.", "r²SCAN single point, 4 runs (spin-polarised): from 13 s (20 atoms, 108 k-points, light settings) to 85 s (40 atoms, 144 k-points) on 16 vCPUs (AMD EPYC), summing to 3.3 min.", "r²SCAN relaxation, 3 runs (spin-polarised): from 15 s (10 atoms, 256 k-points, 5 steps) to 3.0 min (40 atoms, 144 k-points, 4 steps) on 16 vCPUs (AMD EPYC), summing to 3.9 min.", "r²SCAN single point, 2 runs (20 atoms, spin-polarised, light settings): 34 s (108 k-points) and 51 s (128 k-points) on 16 vCPUs (AMD EPYC).", "r²SCAN single point with band energies (10 atoms, 576 k-points, bands at 148 k-points, spin-polarised): 24 s on 16 vCPUs (AMD EPYC).", "r²SCAN single point with density of states (10 atoms, 147 k-points, 1,176-point k-mesh for the density of states, spin-polarised): 11 s on 16 vCPUs (AMD EPYC).", "r²SCAN+SOC single point with density of states (10 atoms, 147 k-points, 1,176-point k-mesh for the density of states): 32 s on 16 vCPUs (AMD EPYC).", "Together these used 2.8 vCPU-hours."]}}